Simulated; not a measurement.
{"formula": "La6PtSb2", "space_group": "P-62m", "property": "Bader charges", "method": {"name": "r²SCAN+rVV10, with Bader's analysis of the density", "program": "our DFT code", "known_error": "In our tests on over 100 crystals, our DFT code's and VASP's mean charges of an element differed by 0.01 e in the median, and by about 0.3 e at most, in perchlorates, where our DFT code's match a calculation with all the electrons."}, "notes": ["Sites are numbered by element in the order of the structure's list, and are given only where an element's atoms differ by 0.05 e or more.", "A Bader charge is not an oxidation state: in a salt it's usually smaller, and in an alloy it also counts how the atoms share the space.", "Our own script averages the atoms' charges, and gives any maximum of the density on a bond between two like atoms of a non-metal or metalloid to those atoms.", "Electrons between the atoms, as in an electride, count as an atom's unless the density has a maximum there.", "The values leave out spin–orbit coupling.", "The remaining notes are on the crystal's structure and ground state.", "r²SCAN+rVV10 can give a metal moments that are too large, or that the real one lacks, and can choose the wrong order."], "caution": "The crystal's structure or ground state is in some doubt; see the notes after the results.", "structure": {"cell": {"a": 8.761, "c": 4.232}, "sites": [["La", "3f", 0.4118, 0, 0], ["La", "3g", 0.7559, 0, 0.5], ["Pt", "1a", 0, 0, 0], ["Sb", "2d", "1/3", "2/3", 0.5]], "relaxed_in": "r²SCAN+rVV10", "starting_structure": "a calculated one from the Alexandria database"}, "values": {"mean_charges_e": {"La": 0.97, "Pt": -2.24, "Sb": -1.8}, "charges_of_unlike_sites_e": {"La1": 1.0, "La2": 0.95}, "mean_basin_volumes_Å3": {"La": 27.9, "Pt": 33.8, "Sb": 40.0}}, "ground_state": {"method": "r²SCAN+rVV10", "program": "our DFT code", "energy_above_hull_meV_per_atom": 36, "magnetic_order": "ferrimagnetic"}, "notes_on_the_results": {"notes": ["The remaining notes are on the crystal's structure and ground state.", "In its magnetic order, a distortion shifts atoms by up to 0.02 Å, which is averaged out in the structure that is given."]}, "run_times": {"this_property": ["Our DFT code, r²SCAN+rVV10 single point with Bader charges, 2 runs (9 atoms, 360 k-points, spin-polarised): 94 s to 8.2 min each on 16 vCPUs (AMD EPYC)."]}}